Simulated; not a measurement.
{"formula": "Mg14CrSn", "space_group": "Amm2", "property": "altermagnetism and spin splitting", "method": {"name": "r²SCAN", "program": "dft", "known_error": "Its classing of a given order agreed with a second analysis for all 137 antiferromagnets in our tests, so it is as sure as the calculated order and structure."}, "notes": ["The values leave out spin–orbit coupling.", "The remaining notes are on the crystal's structure and ground state.", "r²SCAN puts the magnetic metals Cr, Fe and Co too low in energy beside many of their compounds, so one that has been made can seem unstable, most of all where that element is among its competing phases.", "r²SCAN can give a metal moments that are too large, or that the real one lacks, and can choose the wrong order."], "structure": {"cell": {"a": 10.23, "b": 6.3, "c": 10.929}, "sites": [["Mg", "2a", 0, 0, 0], ["Mg", "2a", 0, 0, 0.4999], ["Mg", "4c", 0.2492, 0, 0.6676], ["Mg", "4c", 0.2525, 0, 0.1647], ["Mg", "4d", 0, 0.2496, 0.2511], ["Mg", "4e", 0.5, 0.2488, 0.2483], ["Mg", "8f", 0.2553, 0.2461, 0.9175], ["Cr", "2b", 0.5, 0, 0.0007], ["Sn", "2b", 0.5, 0, 0.5011]], "relaxed_in": "r²SCAN", "starting_structure": "a calculated one from the Alexandria database"}, "values": {"is_altermagnet": false, "largest_spin_moment_within_a_sphere_μB": 4.08}, "ground_state": {"method": "r²SCAN", "program": "dft", "energy_above_hull_meV_per_atom": 61, "magnetic_order": "antiferromagnetic"}, "notes_on_the_results": {"notes": ["In the calculated order, spins are opposed in 2/3 of the Cr–Cr pairs at 6.31 Å. The real crystal's pattern can be another.", "It isn't an altermagnet, since a translation takes one spin's atoms to the other's, which makes the two spins' bands the same at every k-point. None of the orders that were searched is one."]}}